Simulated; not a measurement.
{"film": "amorphous Ga₂O₃", "defect": "an oxygen vacancy", "method": "Plane-wave PAW DFT in VASP 6.6.1, with the potentials In_d, Ga_d_GW, Zn, O and H, at 450 eV, in a periodic amorphous cell of about 72 metal atoms, made self-consistent at the one k-point (¼, ¼, ¼). Each run begins with a rough one in PBEsol, which in a charged cell gives a BRMIX warning, as it starts from neutral atoms. Every run is a single point at a structure that r²SCAN relaxed in our DFT code, in a cell that a learned potential had quenched. A defect's structure is a minimum from a search about one site. It needn't be the lowest there, nor its charge the stable one. The cell has one defect for about 100 O, and a uniform background cancels any charge. Its O are matched to the perfect film's by the least movement, which also names any vacant site, and a distance from the defect is from the nearest of that site and its H. The O K edge is the absorption of X-rays by one O's 1s electron, in the dipole approximation, as the mean of three polarisations. The cell is made self-consistent, without spin, with a whole 1s electron or half of one taken from that O and from the cell, in the meta-GGA r²SCAN or LAK. With that density held, the empty levels are found at four special k-points. A line's energy is its level, plus the cost in total energy of the whole hole in the same functional, plus one constant for each method, which puts crystalline ZnO's highest peak at 537.6 eV, the median of seven published spectra, which span 1.1 eV. Lines are Gaussians, 1 eV wide at half height, and there are no vibrations or excitations of a second electron. Everything is for 528 to 548 eV. The edge is where the cross-section first reaches 0.25 Mb, the mean energy is weighted by it, and a peak is a maximum that stands out by 3% of the highest. An initial-state shift is the depth of r²SCAN's 1s level with no hole, less the mean in the perfect cell. For that, the levels of the half of the atoms that lie furthest from the defect are aligned with the perfect cell's. The O is the hydroxyl's, or at a vacancy the one within 4 Å whose level the vacancy changes most, up or down. It's compared with the O at the same site of the perfect film. A film's spectrum would be the mean over all its O. The initial-state shifts aren't corrected for the charged defect's periodic images or background. In, Ga and Zn count as bonded to O within 2.65, 2.35 and 2.5 Å, and to H within 2.45, 2.2 and 2.25, and H to O within 1.3.", "film's_making": "The film is modelled by 8 cubic, periodic and stoichiometric cells of 180 atoms, with no surface and no hydrogen of their own. A learned potential cooled each from a melt, at 10 K/ps from 1,900 to 700 K, at no pressure. r²SCAN relaxed the cells to zero pressure, though a cube keeps a shear stress of about 1 GPa, and aged them: it put a vacancy (neutral, and +2) or a proton at each O, or a hydride beside each metal atom, relaxed, undid that and relaxed again, and kept any form that was over 0.04 eV lower with no O–O or metal–metal bond. A wider search can still find lower ones. A sputtered or ALD film isn't made so, and its structure may differ.", "known_errors": "At three sites in r²SCAN with a whole hole, a 3×3×3 mesh in place of the four k-points changed the cross-section by 1% on average, and moved the edge and peaks by at most 0.1 eV, though a faint peak can come or go. No larger cell was tried, and no second code has repeated a spectrum.", "lab_check": "Six measured peaks of crystalline β-Ga₂O₃, In₂O₃ and Mg(OH)₂ were compared with our nearest ones. On the scale that we had fixed beforehand, from the highest peaks of ZnO and MgO, r²SCAN's with a whole hole were 1.0 eV off on average, or 30% of the peaks' spacing, which misses our bar of 15%. That matched different peaks of MgO, so after seeing the spectra we set the scale here on ZnO alone. On it the miss is 0.5 eV (15%) with a whole hole in either functional, which is no fresh test. Half a hole does as well on the oxides, but gives no separate first peak in the hydroxide. The heights weren't checked, and we found no measured spectrum of a film like these or of a defect.", "series": "O K edges: oxygen vacancies in amorphous Ga₂O₃", "cell": {"name": "cell 2, site 154", "atoms_with_no_defect": "Ga72 O108", "side_Å": 12.88, "film's_density_g/cm³": 5.26}, "charge": "+2", "metals_about_the_vacant_site_in_the_perfect_film": "Ga3", "atoms_within_4_Å_of_the_defect_or_described_below,_by_their_numbers_in_this_cell,_xyz_in_Å": "the vacant site: 0.00 0.00 0.00; O 120: -1.46 -0.08 -1.39; Ga 61: -1.91 -0.98 0.21; O 92: -0.82 -1.15 1.73; Ga 16: -0.39 1.49 -1.72; O 98: 1.70 1.06 1.78; Ga 46: 0.38 -0.01 2.66; O 154: 0.65 2.59 -0.63; O 87: -1.41 -2.61 -0.81; Ga 37: 1.85 2.59 0.77; O 125: 0.78 0.92 -3.07; O 100: -0.92 1.48 2.82; O 155: -3.15 0.53 0.92; O 111: 1.87 -1.26 2.65; O 119: -2.10 2.35 -1.52; Ga 59: -2.61 1.94 1.96; Ga 26: -2.02 -2.11 -2.50; Ga 4: -3.06 0.79 -2.25; Ga 56: 3.11 0.10 2.43; O 161: 3.41 2.02 -0.40", "O": "atom 155", "is": "the most changed O within 4 Å", "neighbours_(and_how_many_O_each_metal_has)": "Ga at 1.84 Å (4 O), Ga at 1.87 Å (4 O), Ga at 2.08 Å (5 O)", "from_the_defect_Å": 3.33, "in_the_perfect_film": "Ga at 1.79 Å (4 O), Ga at 1.79 Å (4 O)", "moved_from_there_Å": 0.71, "initial-state_shift_in_r²SCAN_eV": 0.3, "of_which_the_change_from_the_perfect_film_eV": 1.02, "absorption_in_the_perfect_film": {"cross-section_in_Mb_at_every_0.5_eV_from_528_eV": {"r²SCAN, whole hole": "0.00 0.00 0.00 0.00 0.00 0.01 0.05 0.15 0.26 0.43 0.73 1.06 1.25 1.10 0.79 0.62 0.62 0.61 0.49 0.44 0.48 0.56 0.60 0.59 0.57 0.56 0.57 0.53 0.45 0.42 0.44 0.45 0.45 0.43 0.40 0.41 0.44 0.45 0.44 0.44 0.46", "r²SCAN, half a hole": "0.00 0.00 0.00 0.00 0.00 0.02 0.05 0.12 0.22 0.36 0.55 0.83 1.19 1.27 1.00 0.79 0.81 0.78 0.62 0.55 0.61 0.67 0.66 0.65 0.65 0.67 0.71 0.63 0.52 0.50 0.52 0.54 0.55 0.51 0.49 0.49 0.51 0.50 0.49 0.49 0.53", "LAK, whole hole": "0.00 0.00 0.00 0.00 0.00 0.02 0.08 0.19 0.28 0.46 0.78 1.08 1.18 0.98 0.74 0.63 0.62 0.55 0.44 0.41 0.47 0.55 0.58 0.58 0.55 0.52 0.53 0.51 0.45 0.41 0.44 0.45 0.45 0.42 0.39 0.40 0.42 0.44 0.42 0.42 0.45"}, "peaks_in_eV_(and_Mb)": {"r²SCAN, whole hole": "534.0 (1.26), 539.0 (0.60), 543.3 (0.45)", "r²SCAN, half a hole": "534.3 (1.29), 536.2 (0.82), 540.9 (0.71), 543.8 (0.56)", "LAK, whole hole": "533.9 (1.19), 539.1 (0.59), 543.5 (0.45)"}, "edge_eV": {"r²SCAN, whole hole": 531.96, "r²SCAN, half a hole": 532.14, "LAK, whole hole": 531.85}, "mean_energy_eV": {"r²SCAN, whole hole": 538.87, "r²SCAN, half a hole": 539.17, "LAK, whole hole": 538.82}}, "absorption_with_the_defect": {"cross-section_in_Mb_at_every_0.5_eV_from_528_eV": {"r²SCAN, whole hole": "0.00 0.00 0.00 0.00 0.00 0.00 0.00 0.02 0.07 0.22 0.58 1.00 1.20 1.31 1.10 0.78 0.70 0.72 0.67 0.61 0.60 0.61 0.58 0.62 0.69 0.72 0.70 0.57 0.46 0.46 0.46 0.40 0.33 0.30 0.30 0.32 0.35 0.36 0.36 0.36 0.35", "r²SCAN, half a hole": "0.00 0.00 0.00 0.00 0.00 0.00 0.00 0.02 0.07 0.20 0.45 0.70 0.93 1.24 1.27 1.01 0.88 0.89 0.84 0.77 0.75 0.70 0.68 0.74 0.81 0.95 0.91 0.72 0.64 0.63 0.58 0.48 0.41 0.39 0.39 0.40 0.40 0.41 0.41 0.40 0.38", "LAK, whole hole": "0.00 0.00 0.00 0.00 0.00 0.00 0.00 0.03 0.10 0.28 0.65 0.99 1.17 1.26 1.01 0.76 0.72 0.70 0.62 0.58 0.57 0.58 0.56 0.60 0.65 0.68 0.67 0.55 0.45 0.45 0.45 0.40 0.32 0.29 0.30 0.32 0.35 0.36 0.35 0.35 0.34"}, "peaks_in_eV_(and_Mb)": {"r²SCAN, whole hole": "534.5 (1.31), 540.6 (0.73)", "r²SCAN, half a hole": "534.8 (1.31), 540.7 (0.97)", "LAK, whole hole": "534.4 (1.27), 540.7 (0.68)"}, "edge_eV": {"r²SCAN, whole hole": 532.56, "r²SCAN, half a hole": 532.62, "LAK, whole hole": 532.45}, "mean_energy_eV": {"r²SCAN, whole hole": 538.7, "r²SCAN, half a hole": 539.1, "LAK, whole hole": 538.66}}, "change_from_the_perfect_film_eV": {"edge": {"r²SCAN, whole hole": 0.6, "r²SCAN, half a hole": 0.48, "LAK, whole hole": 0.6}, "mean energy": {"r²SCAN, whole hole": -0.17, "r²SCAN, half a hole": -0.07, "LAK, whole hole": -0.16}}, "run_times": ["r²SCAN ground state, with core levels and field gradients, in VASP, 2 runs (179 to 180 atoms): 594 to 666 s each on 16 vCPUs (AMD EPYC, Intel Xeon).", "r²SCAN single point with a core hole, and its absorption at that density, in VASP, 2 runs (179 to 180 atoms): 1,739 to 1,977 s each on 16 vCPUs (AMD EPYC, Intel Xeon).", "r²SCAN single point with half a core hole, and its absorption at that density, in VASP, 2 runs (179 to 180 atoms): 1,976 to 2,769 s each on 16 vCPUs (AMD EPYC, Intel Xeon).", "LAK single point with a core hole, and its absorption at that density, in VASP, 2 runs (179 to 180 atoms): 1,866 to 2,017 s each on 16 vCPUs (AMD EPYC).", "LAK ground state, with core levels and field gradients, in VASP, 2 runs (179 to 180 atoms): 672 to 1,126 s each on 16 vCPUs (AMD EPYC)."]}